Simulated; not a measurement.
{"formula": "Rb2BaU2O7", "space_group": "I4/mmm", "property": "band gap", "method": {"name": "HSE06, without phonons or spin–orbit coupling", "program": "dft", "known_error": "We have no test on such magnets, and in our tests on four magnetic dioxides of actinides HSE06 missed the measured gap by 0.3 eV on average."}, "notes": ["Whether the gap is direct is judged in the zone of the magnetic cell, which is twice as large as the crystal's primitive cell and folds its bands.", "Spin–orbit coupling, which is left out, splits a partly filled f shell, and may change this gap markedly.", "The remaining notes are on the crystal's structure and ground state.", "The ground state's moments on uranium are the spins alone, without the orbital moments that spin–orbit coupling brings. The real moments on uranium, and their order, may be quite different, or they may vanish.", "r²SCAN+U can choose the wrong magnetic order, or give one to a crystal that really has none."], "structure": {"cell": {"a": 4.386, "c": 22.818}, "sites": [["Rb", "4e", 0, 0, 0.1927], ["Ba", "2a", 0, 0, 0], ["U", "4e", 0, 0, 0.4039], ["O", "2b", 0, 0, 0.5], ["O", "4e", 0, 0, 0.3171], ["O", "8g", 0, 0.5, 0.0867]], "relaxed_in": "r²SCAN+U (U = 1 eV on uranium)", "starting_structure": "a calculated one from the Alexandria database"}, "values": {"band_gap_eV": 3.75, "gap_type": "indirect, but nearly direct", "least_direct_gap_eV": 3.78, "band_gap_with_spin_orbit_eV": null, "sizes_of_the_largest_moments_within_atomic_spheres_μB": {"U": 0.83}}, "ground_state": {"method": "r²SCAN+U", "program": "dft", "energy_above_hull_meV_per_atom": 0, "band_gap_eV": 2.44, "band_gap_with_spin_orbit_eV": 2.02, "magnetic_order": "antiferromagnetic"}, "notes_on_the_results": {"notes": ["HSE06 with spin–orbit coupling isn't set up here for magnets. The change that the coupling makes in r²SCAN+U would leave a gap of 3.32 eV, but what it does to this partly filled shell there needn't hold in HSE06."]}, "run_times": {"this_property": ["HSE06 single point with band energies, 2 runs (24 atoms, 20 k-points, bands at 4 k-points, spin-polarised): 6.0 to 13 min each on 16 vCPUs (Intel Xeon).", "PBEsol+U single point, 2 runs (24 atoms, 9 k-points, spin-polarised): 21 to 22 s each on 4 vCPUs (Intel Xeon).", "PBEsol+U search for the lowest filling of the orbitals (24 atoms, 9 k-points, spin-polarised, light settings): 29 s on 4 vCPUs (Intel Xeon).", "Together these used 5.1 vCPU-hours."]}}